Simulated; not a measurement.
{"formula": "SrPdZn2", "space_group": "R3m", "property": "orbital make-up of the electronic states", "method": {"name": "r²SCAN, with Löwdin's projections of the states", "program": "our DFT code", "known_error": "In our tests on 61 crystals, our DFT code and VASP agreed within 0.05 eV on a centre and 1 point on a share nine times in ten, but another choice of orbitals often changes a share by 10 to 60% of itself, and typically moves a centre by 0.1 eV, or by 0.3 for an early metal's d and 0.7 for a metal's p."}, "notes": ["Our DFT code projects the states on free atoms' orbitals, made orthogonal by Löwdin's method, and our own script averages over energy, so counts and shares are approximate.", "A shell's centre is the mean energy of the middle 80% of its filled states, over all its element's atoms, and its marks are the means around their 10% and 90% points. Its count includes its share of the bonds, so a formally empty shell has one too.", "In our tests against measurement (in arXiv:1505.05245 and arXiv:2007.11150), r²SCAN put the d states of Zn and Cd 1.6 to 3.2 eV too high.", "Energies are from the Fermi level, and states are counted down to −12 eV, or −17 for Zn 3d. A shell may have gaps between its marks, so its centre is a mean and needn't be a level. Weight in a distant band can pull a mark far out, and the centre too.", "Densities of states are of both spins, and are converged to about 5%, except beside narrow peaks and in dips. Those at the Fermi level are averaged over about 0.1 eV, so beside a steep edge they take in its tail.", "The empty d shell of Sr is projected on for the shares, and not for the counts.", "The d shell of Sr is wide enough to take in part of the neighbours' states, so its weight at the Fermi level can be too high."], "caution": "Some of these results are doubtful; see the notes after them.", "values": {"filled_shells": {"Pd 4d": {"electrons_per_atom": 9.7, "centre_eV": -3.19, "lower_mark_eV": -4.6, "upper_mark_eV": -2.3}, "Zn 3d": {"electrons_per_atom": 10.0, "centre_eV": -7.48, "lower_mark_eV": -7.9, "upper_mark_eV": -7.1}}, "states_at_the_fermi_level_per_eV_per_atom": 0.47, "mean_states_per_eV_per_atom_in_ranges_from_the_fermi_level": {"−1.5 to 0 eV": 0.38, "−0.3 to 0 eV": 0.41, "0 to 0.3 eV": 0.5, "0 to 1.5 eV": 0.53}, "shares_at_the_fermi_level_percent": {"Sr 4d": 28, "Pd 4d": 8, "Zn 3d": 1, "the rest": 63}, "states_at_the_fermi_level_per_eV_per_atom_of_its_element": {"Sr 4d": 0.53, "Pd 4d": 0.15, "Zn 3d": 0.008}}, "structure": {"cell": {"a": 4.401, "c": 16.119}, "sites": [["Sr", "3a", 0, 0, 0], ["Pd", "3a", 0, 0, 0.1912], ["Zn", "3a", 0, 0, 0.5136], ["Zn", "3a", 0, 0, 0.8094]], "relaxed_in": "r²SCAN", "starting_structure": "a calculated one from the Alexandria database"}, "ground_state": {"method": "r²SCAN", "program": "our DFT code", "energy_above_hull_meV_per_atom": 10, "magnetic_order": "none"}, "notes_on_the_results": {"notes": ["Within 1.5 eV of the Fermi level the density of states, per eV and atom and averaged over about 0.1 eV, is highest (0.70) at +1.00 eV. Within 1.5 eV of the Fermi level it is lowest (0.33) at −1.35 eV.", "The rest of the states lies in shells that aren't named, such as most elements' outer s, or in no orbital, as between the atoms. At the Fermi level it is so large that the named shells are a poor description. Most metals' empty p shells aren't projected on, so their neighbours' counts and shares take in part of that weight."]}, "run_times": {"this_property": ["Our DFT code, r²SCAN single point with density of states, 2 runs (4 atoms, 10×10×10 k-mesh, 18×18×18 k-mesh for the density of states): 20 to 26 s each on 16 vCPUs.", "Of these, the runs added for the analysis of the shells (methods run: r²SCAN) used 6.9 vCPU-minutes.", "Of these, the runs added for the analysis of the Fermi level (methods run: r²SCAN) used 5.3 vCPU-minutes.", "A calculation may also rest on runs that weren't added for it."]}}